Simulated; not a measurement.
{"formula": "YZn2In2", "space_group": "I4/mmm", "property": "optical response and colour of a metal", "method": {"name": "r²SCAN", "program": "our DFT code", "known_error": "In our tests on 21 metals, its reflectance near 633 nm missed the measured one by 4 percentage points in the median, but by 19 to 28 in copper, TiN and AuAl₂, and in an earlier test by 38 in VN."}, "notes": ["The spectrum is that of independent particles, without local fields or spin–orbit coupling. The free electrons' damping isn't calculated, but taken as 0.1 eV. The transitions between bands are smeared by 0.1 eV, and their lifetimes, which would smooth peaks and dips, are left out.", "A reflectance is a flat surface's at normal incidence, and the colour is that of its mirror reflection in daylight. They and ε are means over polarisations. The film is free-standing and has that mean ε, and the sunlight is AM1.5G. The sphere is far smaller than the wavelength, and a value for a range is a mean over photon energy. The dip is the lowest clear local minimum from 390 to 750 nm, and its place is only rough.", "The lowest plasmon is taken as the first energy at which ε₁ rises through zero with an ε₂ under 2, or under 5 if that zero is sharp. The strongest peak of energy loss can lie far higher. Over 8 eV ε₁ often grazes zero, so the plasmon can be many eV wide, and another zero could have counted. Its energy hasn't been tested against measurement."], "structure": {"cell": {"a": 4.298, "c": 11.436}, "sites": [["Y", "2a", 0, 0, 0], ["Zn", "4e", 0, 0, 0.3983], ["In", "4d", 0, 0.5, 0.25]], "relaxed_in": "r²SCAN", "starting_structure": "a calculated one from the Open Quantum Materials Database"}, "values": {"unscreened_plasma_energy_of_free_electrons_eV": 4.65, "least_unscreened_plasma_energy_over_polarisations_eV": 3.67, "polarisation_of_plasmon_and_onset": "across c", "lowest_plasmon_eV": 12.48, "interband_onset_eV": null, "reflectance_percent": {"450 nm": 61, "550 nm": 59, "633 nm": 58, "650 nm": 57}, "permittivity_at_633_nm": {"ε1": 4.0, "ε2": 29}, "dip_in_reflectance": {"wavelength_nm": 700, "reflectance_percent": 56}, "interband_ε2": {"0.5 eV": 29, "0.75 eV": 25, "1 eV": 37, "1.25 eV": 32, "1.5 eV": 29, "2 eV": 29, "3 eV": 21, "5 eV": 5.4}, "colour_CIELAB": {"L*": 81, "a*": 0, "b*": -1, "C*": 1}, "sunlight_absorbed_by_an_opaque_piece_percent": 40, "daylight_through_a_10_nm_film_percent": 15, "width_of_hyperbolic_range_eV": 0.0, "absorption_of_a_small_sphere_in_water_um2_per_um3": {"400 to 700 nm": 10, "700 to 1350 nm": 4.3}, "mean_interband_ε2_from_800_to_2500_nm": 30}, "ground_state": {"method": "r²SCAN", "program": "our DFT code", "energy_above_hull_meV_per_atom": 53, "magnetic_order": "none"}, "repeats": [{"of": "a metal's optical spectrum", "report": ["Where the record gives no value, any figure that this repeat has for it isn't a value either.", "Optical spectrum by independent particles, in VASP with r²SCAN, on the structure that r²SCAN relaxed in our DFT code, without local fields or spin–orbit coupling. It takes from our DFT code what the highest bands add to ε₁. The free electrons' damping isn't calculated, but taken as 0.1 eV. VASP smears the transitions by 0.19 eV, against 0.1 in our DFT code, so more of the lowest ones' absorption can show at 0.5 eV.", "The free electrons' plasma energy is 4.61 eV (5.0 across c and 3.7 along c). The plasmon is given for light polarised across c, where the crystal conducts best. That polarisation's ε₁ first rises through zero at 0.80 eV, but with an ε₂ of 36 that is too damped to count as a plasmon. The lowest zero that is sharp, or has little loss, is the plasmon at 12.45 eV.", "The transitions between bands give a mean ε₂ of 30 at 0.5 eV, 34 at 1 eV, 28 at 2 eV, 21 at 3 eV and 5.4 at 5 eV. Up to 8 eV, it has a peak of 35 at 1.1 eV. For light polarised across c, their ε₂ is already over 1 at 0.3 eV, the lowest energy that is looked at, so no onset is given. A clear window, in which it stays under 1 just above the plasmon, is looked for only where the plasmon lies under 5 eV.", "At 633 nm (1.96 eV) the mean ε is 2.1 + 29i, which carries no surface plasmon at this wavelength, so that the quality −ε₁/ε₂ counts as 0, and a flat surface reflects 58%, as a mean over polarisations.", "It reflects 61% at 450 nm, 57% at 550 nm and 58% at 650 nm. In daylight that is a lightness L* of 81, with a* = 1 (red is positive and green negative) and b* = −3 (yellow is positive and blue negative), for a chroma of 3.", "An opaque piece absorbs 40% of sunlight (AM1.5G), and a free film 10 nm thick, with its ε averaged over directions, would pass 16% of daylight.", "A sphere of it in water, far smaller than the wavelength, has a cross-section for absorption, in μm² for each μm³, of 10 from 400 to 700 nm and 4.2 from 700 to 1350 nm, as means over photon energy. It has no strong, clear peak between 0.5 and 5 eV, but rises to 69 by 5 eV. The sphere's plasmon needs ε₁ near −3.5 and a small ε₂.", "From 800 to 2500 nm the transitions between bands give a mean ε₂ of 30. Within that range their ε₂ is 30 at 0.5 eV, 27 at 0.75 eV, 34 at 1 eV, 32 at 1.25 eV and 29 at 1.5 eV.", "From 1.12 eV to 1.38 eV, ε₁ is negative for one polarisation and positive for another. But to count as hyperbolic it has to be larger in size than ε₂ in both, and no such range is 0.05 eV wide. Within that stretch it comes nearest at 1.26 eV, where ε is −1.7 + 34i across c and 14 + 30i along c.", "These values are from the mean of the spectra on several k-meshes, whose plasma energies are 4.5, 4.5 and 4.8 eV."]}], "notes_on_the_results": {"notes": ["The free electrons' plasma energy is 4.65 eV (5.1 across c and 3.7 along c). The plasmon is given for light polarised across c, where the crystal conducts best. That polarisation's ε₁ first rises through zero at 0.80 eV, but with an ε₂ of 34 that is too damped to count as a plasmon. The lowest zero that is sharp, or has little loss, is the plasmon at 12.48 eV.", "Up to 8 eV, the mean ε₂ of the transitions between bands has a local peak of 37 at 1.0 eV. For light polarised across c, the ε₂ of the transitions between bands is already over 1 at 0.3 eV, the lowest energy that is looked at, so no onset is given. A clear window, in which it stays under 1 just above the plasmon, is looked for only where the plasmon lies under 5 eV.", "The absorption of a small sphere of it in water has no strong, clear peak between 0.5 and 5 eV, but rises to 66 μm² per μm³ by 5 eV. The sphere's plasmon needs ε₁ near −3.5 and a small ε₂.", "From 1.09 eV to 1.45 eV, ε₁ is negative for one polarisation and positive for another, and that is the widest of several such stretches. But to count as hyperbolic it has to be larger in size than ε₂ in both, and no such range is 0.05 eV wide. Within that stretch it comes nearest at 1.28 eV, where ε is −3.4 + 34i across c and 15 + 28i along c."]}, "run_times": {"this_property": ["Our DFT code, r²SCAN single point with independent-particle optics (5 atoms, 576 k-points, 67 bands, k·p interpolation between the k-points): 41 s on 4 vCPUs (AMD EPYC)."]}}